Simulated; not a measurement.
{"formula": "Ni2UO2(PO4)2", "space_group": "C2/m", "property": "effective masses", "method": {"name": "r²SCAN+U without spin–orbit coupling or phonons, as the bare bands' conductivity masses, averaged over each edge's carriers at 300 K", "program": "The DFT code and BoltzTraP2 26.3.1"}, "notes": ["A carrier's mass is the harmonic mean over directions.", "The distance to the next band is the least at one k-point, among the states within 0.1 eV of the edge.", "The moments are held in their order, which a real crystal may have lost at 300 K. Another order, even of nearly the same energy, can halve or double a heavy mass.", "Values are capped at 50 mₑ. A heavier mass is only rough, and the interpolation's noise can make it far too light.", "These masses can depend strongly on the U, and with the same U two codes differed by a quarter in one of our tests. Real carriers in such a crystal may hop as small polarons, which are left out.", "In reality an actinide's 5f bands are much changed by spin–orbit coupling and by correlation, which are left out, so the figures for any edge that is made of them are only a rough guide.", "The remaining notes are on the crystal's structure and ground state.", "In our tests on oxides of divalent Mn or Ni, the gap in r²SCAN with a U was mostly too narrow, by up to 1.8 eV.", "With spin–orbit coupling a gap in r²SCAN+U is usually too narrow, so it needn't be nearer the real one than the gap without.", "r²SCAN+U can choose the wrong magnetic order, or give one to a crystal that really has none."], "caution": "Some of these results are doubtful; see the notes after them.", "values": {"electron_mass_mₑ": "over 50", "electron_masses_by_direction_mₑ": {"at 3° from c": "over 50", "along b": "over 50", "at 3° from the normal to the bc plane": "over 50"}, "electron_density_of_states_mass_mₑ": 35, "effective_density_of_conduction_states_at_300_K_per_cm3": 5.2e+21, "distance_to_the_next_conduction_band_of_its_spin_eV": 0.03, "hole_mass_mₑ": 3.2, "hole_masses_by_direction_mₑ": {"along b": 1.5, "along a": 4.6, "normal to the ab plane": 22}, "hole_density_of_states_mass_mₑ": 3.3, "effective_density_of_valence_states_at_300_K_per_cm3": 1.5e+20, "distance_to_the_next_valence_band_of_its_spin_eV": 0.13}, "structure": {"cell": {"a": 13.77, "b": 5.634, "c": 5.116, "beta": 109.54}, "sites": [["Ni", "4e", 0.25, 0.25, 0], ["U", "2a", 0, 0, 0], ["P", "4i", 0.3672, 0, 0.6072], ["O", "4i", 0.1259, 0, 0.9283], ["O", "4i", 0.2867, 0, 0.7555], ["O", "4i", 0.3167, 0, 0.2912], ["O", "8j", 0.0646, 0.2782, 0.3078]], "relaxed_in": "r²SCAN+U (U = 2.4 eV on Ni and 1 eV on uranium)", "starting_structure": "a guess, made by putting other elements into another crystal's structure, and relaxing or resizing it with learned potentials"}, "ground_state": {"method": "r²SCAN+U", "program": "dft", "energy_above_hull_meV_per_atom": 0, "magnetic_order": "antiferromagnetic"}, "notes_on_the_results": {"notes": ["Electrons: 780 mₑ at 3° from c, 1000 along b and 6200 at 3° from the normal to the bc plane, with a harmonic mean of 1300. Their density-of-states mass, with all bands and valleys, is 35.2 mₑ. At the edge's own wavevector, the next band of its spin lies 0.04 eV higher. Among the states within 0.1 eV of the edge, that vertical distance falls to about 0.03 eV.", "The magnetic cell is twice as large as the crystal's primitive cell. That folds the bands, so the next band can be the same one, brought from another wavevector."], "on_the_method": {"known_error": "We have no test on magnets or on bands as narrow as its electrons' and holes', whose masses depend strongly on the functional and the U, and whose real carriers often hop as small polarons."}}, "run_times": {"this_property": ["r²SCAN+U single point with band energies, 5 runs (30 atoms, 120 k-points, spin-polarised): from 1.8 min (bands at 33 k-points) to 4.2 min (bands at 320 k-points) on 16 vCPUs (Intel Xeon), summing to 13 min.", "BoltzTraP2, band interpolation and Boltzmann transport (30 atoms, 20 bands, 224 irreducible k-points): 8 s on 4 vCPUs (Intel Xeon).", "Together these used 3.6 vCPU-hours."]}}